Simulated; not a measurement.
{"formula": "Cs4SrSn3Se9", "space_group": "R3", "property": "band gap", "method": {"name": "HSE06, without phonons or spin–orbit coupling, but for the values that name the coupling", "program": "dft", "known_error": "In our tests on 150 semiconductors to which it gave 1 to 4 eV, HSE06 missed the measured gap by 0.3 eV on average, and was up to about 1 eV too narrow in ionic ones."}, "notes": ["The change that spin–orbit coupling makes to the gap is from HSE06 made self-consistent with it.", "Coordinates of k are in the reciprocal axes of the conventional cell."], "structure": {"cell": {"a": 14.534, "c": 9.732}, "sites": [["Cs", "3a", 0, 0, 0], ["Cs", "9b", 0.0043, 0.5614, 0.3191], ["Sr", "3a", 0, 0, 0.4622], ["Sn", "9b", 0.0149, 0.4426, 0.9172], ["Se", "9b", 0.0268, 0.4331, 0.6545], ["Se", "9b", 0.0312, 0.8372, 0.2918], ["Se", "9b", 0.1719, 0.0545, 0.6874]], "relaxed_in": "r²SCAN+rVV10", "starting_structure": "a measured one from the Crystallography Open Database"}, "values": {"band_gap_eV": 2.63, "gap_type": "direct", "valence_top_at": "Γ", "conduction_bottom_at": "Γ", "least_direct_gap_eV": 2.63, "band_gap_with_spin_orbit_eV": 2.58, "least_direct_gap_with_spin_orbit_eV": 2.58}, "ground_state": {"method": "r²SCAN+rVV10", "program": "dft", "energy_above_hull_meV_per_atom": 0, "band_gap_eV": 2.11, "band_gap_with_spin_orbit_eV": 2.07, "magnetic_order": "none"}, "notes_on_the_results": {"notes": ["The valence bands are as high at a point near k = (0.27, 0.07, 0), to within 0.01 eV."]}, "run_times": {"this_property": ["HSE06 single point with band energies, 2 runs (17 atoms): 37 s (2×2×2 k-mesh, bands at 1 k-point) and 1.8 min (3×3×3 k-mesh, bands at 4 k-points) on 16 vCPUs (AMD EPYC).", "HSE06+SOC single point with band energies (17 atoms, 2×2×2 k-mesh, bands at 1 k-point): 2.8 min on 32 vCPUs (AMD EPYC).", "Together these used 2.2 vCPU-hours."]}}